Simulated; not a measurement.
{"formula": "Ti3AtCl7", "space_group": "P1", "property": "relaxed structure and formation energy", "method": {"name": "r²SCAN+U+rVV10 (U = 1.4 eV on Ti)", "program": "our DFT code", "known_error": "On oxides and halides with a U in our tests, it missed measured formation enthalpies by 0.03 eV per atom and volumes by 2% on average."}, "notes": ["The values with spin–orbit coupling rest on a further run, with no atom moved and the spins started along c. All the others leave it out. In our tests on six compounds, our DFT code and VASP differed by 0.01 eV per atom on average in the coupling's effect on the formation energy.", "The hull is built from a list of measured and predicted phases of these elements, in the same method. Most of those were relaxed by a learned potential and then loosely by DFT, which in a few left the potential's cell as it was.", "The energies of the metals with a U, and of O₂, F₂ and Cl₂, each have a shift that is fitted to measured formation enthalpies.", "A label such as Ti1 counts that element's sites, in the structure's order.", "Nearly all the compounds of At from which the hull is built are copies of like elements' compounds, so a missing competing phase is likelier than usual.", "Spin–orbit coupling, left out unless a result names it, is strong in At. In our r²SCAN tests it raised four astatides' formation energies by 0.2 eV per At atom, lowered KAtF₄'s by as much, and narrowed the astatides' gaps by up to 0.9 eV.", "Astatine has no stable isotope, so this crystal is radioactive.", "Its gap is called direct or indirect in the zone of the magnetic cell, which is twice as large as the crystal's primitive cell and folds its bands.", "In our tests on five chlorides and bromides, the gap in r²SCAN with a U was up to 1.5 eV too narrow.", "r²SCAN+U+rVV10 can choose the wrong magnetic order, or give one to a crystal that really has none.", "With a U, an order of the d orbitals can distort a crystal far more than it really does."], "caution": "Some of these results are doubtful; see the notes after them.", "values": {"formation_energy_eV_per_atom": -1.718, "energy_above_hull_meV_per_atom": 8, "band_gap_eV": 0.96, "gap_is_direct": true, "least_direct_gap_eV": 0.96, "density_g_per_cm3": 3.4, "volume_Å3_per_atom": 26.7, "magnetic_order": "antiferromagnetic", "kind_of_order_is_decided_in_this_method": null, "net_moment_μB_per_formula_unit": 0.0, "formation_energy_with_spin_orbit_eV_per_atom": -1.7, "band_gap_with_spin_orbit_eV": 0.93, "dimensions_of_bonding": 2, "is_polar": true, "nearest_neighbours_Å": {"Ti–Cl": 2.4, "Ti–At": 2.9}, "neighbours": {"Ti1": "5 Cl at 2.40 to 2.54 Å and 1 At at 2.92 Å [TiCl₅At octahedron, angles 85 to 95°]", "Ti2": "5 Cl at 2.40 to 2.58 Å, 1 At at 2.90 Å and 1 Ti at 3.48 Å [TiCl₅At octahedron, angles 86 to 98°]", "Ti3": "5 Cl at 2.47 to 2.61 Å, 1 At at 2.91 Å and 1 Ti at 3.48 Å [TiCl₅At octahedron, angles 84 to 97°]", "At": "3 Ti (1 at 2.90, 1 at 2.91 and 1 at 2.92 Å)", "Cl1, Cl2, Cl3, Cl5, Cl6 and Cl7": "2 Ti at 2.40 to 2.51 Å (91 to 100° apart)", "Cl4": "3 Ti (1 at 2.54, 1 at 2.58 and 1 at 2.61 Å)"}, "lowest_mixture_of_other_formulas": [{"formula": "TiCl3", "space_group": "P-1", "share_of_atoms": 0.364, "formation_energy_eV_per_atom": -1.898, "structure_is_from": "the Materials Project"}, {"formula": "TiAtCl2", "space_group": "Amm2", "share_of_atoms": 0.364, "formation_energy_eV_per_atom": -1.437, "structure_is_by_analogy": true}, {"formula": "TiCl2", "space_group": "P-3m1", "share_of_atoms": 0.273, "formation_energy_eV_per_atom": -1.881, "structure_is_from": "the Materials Project"}], "energy_above_that_mixture_meV_per_atom": 8}, "structure": {"cell": {"a": 6.405, "b": 7.191, "c": 7.269, "alpha": 61.33, "beta": 89.24, "gamma": 89.58}, "sites": [["Ti", "1a", 0, 0, 0], ["Ti", "1a", 0.0018, 0.5062, 0.484], ["Ti", "1a", 0.0064, 0.0193, 0.4906], ["At", "1a", 0.6881, 0.1772, 0.6697], ["Cl", "1a", 0.1986, 0.3324, 0.8147], ["Cl", "1a", 0.2101, 0.8543, 0.824], ["Cl", "1a", 0.2226, 0.3437, 0.3313], ["Cl", "1a", 0.2332, 0.8406, 0.3187], ["Cl", "1a", 0.7917, 0.6772, 0.166], ["Cl", "1a", 0.7952, 0.1586, 0.1674], ["Cl", "1a", 0.799, 0.6891, 0.6323]], "relaxed_in": "r²SCAN+U+rVV10 (U = 1.4 eV on Ti)", "before_relaxation": {"source": "a guess, made by putting other elements into another crystal's structure, with its cell estimated from like compounds, by learned potentials and a fit to DFT's volumes", "space_group": "P3m1", "cell": {"a": 6.963, "c": 7.26}, "sites": [["Ti", "3d", 0.1472, 0.8528, 0], ["At", "1a", 0, 0, 0.2997], ["Cl", "1b", "1/3", "2/3", 0.8137], ["Cl", "3d", 0.4961, 0.5039, 0.1707], ["Cl", "3d", 0.8378, 0.1622, 0.7982]]}}, "notes_on_the_results": {"notes": ["A learned potential took the first steps in at least one of the crystal's relaxations, and DFT finished the one that gave this structure. No distortion of lower symmetry was looked for, except any that an order of spins or orbitals brings, so the crystal may be unstable against one.", "The crystal's relaxation began in space group P3m1 with 11 atoms in the primitive cell, and didn't keep that symmetry.", "Through its 5 Cl, each Ti shares edges with 2 Ti, and corners with 2 Ti (Ti–Cl–Ti 91 to 100°). That count leaves out At.", "The strongest bonds, judged by their lengths, form layers, and the shortest contact between those is At–Cl at 3.63 Å.", "The formation energy is relative to Ti's fitted energy, solid At₂ (a calculated form, as the solid has never been made) and Cl₂'s fitted energy.", "Another structure of this formula, one built by analogy with a form of Ti₃ICl₇, in space group Cm, lies 1 meV per atom above the crystal, which counts as a tie, and has nearly the same volume.", "Occupations of the d shells' natural orbitals, out of 1 for each spin, with U = 1.4 eV on Ti: Ti1, majority 0.99, 0.30, 0.23, 0.15, 0.12 and minority 0.24, 0.21, 0.10, 0.07, 0.06; Ti2, majority 0.98, 0.32, 0.26, 0.20, 0.11 and minority 0.22, 0.19, 0.09, 0.07, 0.05; Ti3, majority 0.91, 0.78, 0.20, 0.17, 0.08 and minority 0.17, 0.15, 0.06, 0.05, 0.04.", "The electrons with a U may settle in several states, and this is the lowest that a search found in this cell. The orbitals with a U have less symmetry than the starting structure, and the atoms were free to follow.", "Spin–orbit coupling changes the gap by at most a third, and on average narrows the direct gaps by under a third of the least one, so the bands are taken not to be inverted by it."]}, "run_times": {"relaxation_and_ground_state": ["The learned potential PET-MAD, first guess at the structure, which DFT may not use (11 atoms): 14 s on 4 vCPUs (AMD EPYC).", "Our DFT code, r²SCAN+U+rVV10 single point, 17 runs (11 atoms): from 33 s (24 k-points, spin-polarised, light settings) to 3.0 min (36 k-points, spin-polarised) on 4 vCPUs (Intel Xeon), summing to 21 min.", "Our DFT code, r²SCAN+U+rVV10 single point, 51 runs (spin-polarised): from 11 s (22 atoms, 36 k-points, light settings) to 3.1 min (11 atoms, 192 k-points) on 16 vCPUs, summing to 39 min.", "Our DFT code, r²SCAN+U+rVV10 relaxation, 32 runs (spin-polarised): from 51 s (11 atoms, 144 k-points, 2 steps) to 46 min (22 atoms, 32 k-points, 31 steps) on 16 vCPUs, summing to 5.1 h.", "Our DFT code, r²SCAN+U+rVV10 relaxation, unconverged (22 atoms, 24 k-points, spin-polarised, 30 steps): 50 min on 16 vCPUs (Intel Xeon).", "Our DFT code, r²SCAN+U+rVV10 search for the lowest filling of the orbitals, 3 runs (11 atoms, spin-polarised, light settings): from 2.6 min (9 k-points) to 5.2 min (8 k-points) on 4 vCPUs (Intel Xeon), summing to 11 min.", "Our DFT code, r²SCAN+U+rVV10 search for the lowest filling of the orbitals (22 atoms, 4 k-points, spin-polarised, light settings): 17 s on 16 vCPUs (Intel Xeon).", "Our DFT code, r²SCAN+U+rVV10 relaxation, stopped by an error (11 atoms, 64 k-points, spin-polarised, 30 steps): 38 min on 16 vCPUs (Intel Xeon).", "Our DFT code, r²SCAN+U+rVV10 single point with band energies, 3 runs (22 atoms, spin-polarised): from 1.9 min (72 k-points, bands at 7 k-points) to 5.7 min (72 k-points, bands at 143 k-points) on 16 vCPUs (Intel Xeon), summing to 11 min.", "Our DFT code, r²SCAN+U+rVV10+SOC single point with band energies (22 atoms, 24 k-points, bands at 10 k-points): 6.8 min on 16 vCPUs (Intel Xeon).", "Our DFT code, r²SCAN+U+rVV10+SOC single point with band energies (22 atoms, 24 k-points, with a search for the band edges over many further k-points): 19 min on 32 vCPUs (Intel Xeon).", "Together these used 132 vCPU-hours."]}}